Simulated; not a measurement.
{"formula": "PbO2", "space_group": "P4_2/mnm", "property": "surface energy and work function", "of": {"face": "(1 0 1)", "terminations": ["Pb, with O at 0.86 Å beneath it as cut", "O, with O at 1.08 Å beneath it as cut"]}, "method": {"name": "r²SCAN on a slab", "program": "dft", "known_error": "In our r²SCAN tests, work functions were 0.2 eV too low on average and up to 0.7 (37 faces of 16 crystals), and five elements' mean surface energies within 21% of measurement; compounds' are untested."}, "notes": ["The surface stress is rough: in our test on one face of a metal, it went from 0.8 to 1.9 N/m with the mesh and the thickness.", "The cut breaks 19.9 Pb–O (2.17 to 2.18 Å) bonds per nm², for the two new faces together.", "The slab's two sides differ, so its energy and stress are their means, and any pair of numbers is in the order of the terminations.", "The slab is bare and stoichiometric. A learned potential (PET-OMat) chose its cut and starting positions, from which r²SCAN relaxed it, with its middle held. A reconstruction may have been missed, and no other thickness was tried.", "The values leave out spin–orbit coupling."], "caution": "Some of these results are doubtful; see the notes after them.", "values": {"mean_surface_energy_J_per_m2": 0.48, "work_function_eV": null, "mean_tensile_surface_stress_averaged_over_directions_N_per_m": -0.7, "outer_atoms_move_out_from_slab_middle_A": [{"Pb": -0.02}, {"O": 0.92}]}, "structure": {"cell": {"a": 4.985, "c": 3.405}, "sites": [["Pb", "2a", 0, 0, 0], ["O", "4f", 0.3073, 0.3073, 0]], "relaxed_in": "r²SCAN", "starting_structure": "a measured one from the Crystallography Open Database", "slab": {"atoms": 30, "thickness_A": 14.1, "surface_cell": {"a": 4.98, "b": 6.04, "gamma": 90.0}}}, "ground_state": {"method": "r²SCAN", "program": "dft", "energy_above_hull_meV_per_atom": 0, "magnetic_order": "none"}, "notes_on_the_results": {"notes": ["The crystal has next to no gap, but the slab has one of 0.90 eV, and its Fermi level is taken at the middle of that. So its levels are unreliable, and aren't given as values.", "Relaxing forms new O–O bonds of 1.21 Å.", "It moves O atoms by up to 2.5 Å, so the values are of a face that has rearranged, and may no longer end as it was cut.", "The crystal has no moments, but the slab lies lower with spin, which was started as parallel moments on the O atoms that had paired up. No other start was tried. It ends with a net moment of 4.0 μB. Within atomic spheres, the moments' sizes are 0.56 to 0.57 μB on 4 paired O.", "In the relaxed slab 2 O₂ lie 3.22 Å from any other atom. So the values are those of an oxygen-poor face together with molecular O₂, loose or weakly bound, which a real face may lose.", "The remaining notes are on the crystal's structure and ground state.", "The ground state's bands, in r²SCAN, touch or overlap only slightly, and that functional can close a real gap."]}, "run_times": {"this_property": ["The learned potential PET-OMat, first guess at the structure, which DFT may not use (6 atoms): 11 s on 4 vCPUs (Intel Xeon).", "The learned potential PET-OMat, screening and relaxations of candidate slabs, 3 runs (at most 112 atoms): from 25 s (1 face) to 3.7 min (13 faces) on 16 vCPUs (AMD EPYC), summing to 4.5 min.", "r²SCAN relaxation in a fixed cell, 4 runs (cell with vacuum): from 66 s (24 atoms, 66 k-points, 4 steps) to 34 min (30 atoms, 48 k-points, spin-polarised, 18 steps) on 16 vCPUs, summing to 47 min.", "r²SCAN single point, 6 runs: from 16 s (6 atoms, 2,288 k-points) to 22 min (30 atoms, 99 k-points, spin-polarised, cell with vacuum) on 4 vCPUs, summing to 45 min.", "r²SCAN single point, 2 runs (cell with vacuum): 32 s (18 atoms, 176 k-points) and 37 s (24 atoms, 128 k-points) on 16 vCPUs.", "r²SCAN single point with band energies, 3 runs (cell with vacuum): from 45 s (18 atoms, 176 k-points, bands at 37 k-points) to 7.2 min (30 atoms, 99 k-points, bands at 22 k-points, spin-polarised) on 16 vCPUs, summing to 8.7 min.", "Together these used 19 vCPU-hours.", "These runs were for 3 cuts of its faces together."]}}